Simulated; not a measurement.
{"material": "amorphous SiO₂/largely crystalline HfO₂ with an oxide layer of 75% C and 25% La", "family": "dipole layers between amorphous silica and largely crystalline hafnia", "design": {"dopant": "La", "codopant": "C", "share": 75}, "added_cations_1e14_per_cm2": {"C": 5.44, "La": 1.81}, "method": "Learned potentials made this structure. NEP89 quenched the two films, and PET-MAD relaxed them, and then, with every mass set to 25 u, melted the middle of the stack at 5000 K, held it at 3200 K for 4.5 ps, cooled it to 1400 K in 9 ps and then to 100 K, and relaxed it. r²SCAN at 500 eV (PAW, Γ point, dipole correction) then relaxed it for up to 12 steps, towards 0.12 eV/Å. Atoms tagged 0 stayed where the potentials put them, and those tagged 2 moved as one body. The undoped stacks' and crystalline oxides' values were calculated beforehand in the DFT code, with the same PAW files. A threshold shift is the vacuum step of a blank, which is the same stack with a layer of HfO₂, less this stack's. In trials with C alone, no chain of bonds joined the silica to the hafnia in 12 of 16 cells. The shift of such a cell is that of two separate faces with the oxide between them, and not of a bonded gate stack. About half of the carbon was free CO₂.", "check_against_measurements": "This method missed its check: for six elements, differences between mean shifts were 0.32 V off, where 0.25 was allowed and predicting no change gives 0.44. That supports a large change's direction, and not its size. The other quantities are unchecked.", "limits": "There is no silicon channel, gate metal or fixed charge, and the layer was put at the interface by hand. The potentials have no explicit long-range electrostatics. PET-MAD's energies favour large dipoles more than r²SCAN's do, so it probably exaggerates differences between layers. The slab's free faces can set its gap. The melt's height is fixed by an assumed volume for each oxide, which the added thickness mostly repeats.", "note": "This is one small glass. Its step scatters from glass to glass by 0.6 to 1.2 V, depending on the layer, so only the mean of many is a prediction. A state's shares are as the DFT code divides it among the atoms, and another division would give other shares.", "zero_of_the_shifts": "The blank only adds HfO₂ to HfO₂, which should shift nothing, yet its vacuum step lies 0.26 ± 0.05 V from that of the stack with no layer, for an unknown cause. So the zero of these shifts is unsure by about that much, and those from the blank were mostly more negative than the measured ones.", "r2SCAN": {"vacuum_step_hafnia_less_silica_eV": 1.808, "slab_gap_eV": 2.449, "highest_filled_state_shares": {"O": 0.94, "Si": 0.0, "Hf": 0.05, "C": 0.0, "La": 0.0}, "lowest_empty_state_shares": {"O": 0.6, "Si": 0.24, "Hf": 0.0, "C": 0.15, "La": 0.01}, "threshold_shift_V": -2.262, "largest_force_left_eV_per_angstrom": 0.651, "dopants": {"C": {"effective_coordination_number": 2.46, "oxygen_bond_angstrom": 1.221, "share_of_its_oxygens_on_Si": 0.13, "share_of_its_oxygens_on_Hf": 0.33}, "La": {"effective_coordination_number": 3.83, "oxygen_bond_angstrom": 2.304, "share_of_its_oxygens_on_Si": 0.44, "share_of_its_oxygens_on_Hf": 0.44}}, "Si_O_Si_bridges": 44, "oxygens_on_one_Si": 7, "O_O_bonds": 0}, "structure_from_the_learned_potentials": {"cell_angstrom": [10.5, 10.5, 30.0], "elements": "O O Si Si Si O O O Si O O Si O O Si O Si O Si Si O O O O O Si O Si O O O O Si O Si Si O O Si O O O O Si O O O O O O Si O O Si O O O O O O Si O Si O Si Si O O O Si Si O O O O O O O Hf O O Hf O Hf O Hf Hf O Hf O Hf Hf O O Hf O O O Hf O O O O O O Hf O O Hf O O Hf O O Hf O Hf O Hf O Hf Hf Hf O Hf O Hf O O O Hf O O O O O O O O O Hf O O Hf O O C O C O O O O O O O O C O La O C O O La C C", "tags": "11100011100110011011101000011110000000100010011110101111001111101011100022111121112122111221121122212221122111211111211112212211121212112211111211111111111111111111111", "positions_angstrom": [[6.204, 0.614, 10.816], [9.497, 0.682, 10.596], [0.784, 6.518, 11.122], [5.177, 0.056, 6.753], [10.236, 8.836, 7.139], [8.065, 0.122, 8.452], [2.836, 5.603, 14.304], [1.993, 9.763, 9.934], [5.957, 0.504, 12.386], [1.141, 4.42, 7.532], [4.697, 5.555, 5.572], [1.213, 5.42, 14.016], [6.748, 1.812, 18.263], [2.021, 5.082, 5.168], [1.091, 3.98, 5.966], [1.44, 7.888, 11.645], [4.503, 8.501, 12.804], [6.965, 6.523, 6.716], [9.027, 9.977, 9.583], [4.8, 4.187, 9.233], [1.341, 6.157, 9.628], [5.476, 10.496, 8.316], [7.982, 6.826, 9.07], [4.266, 1.364, 6.354], [8.49, 2.088, 6.723], [3.159, 6.142, 5.698], [2.283, 10.496, 5.382], [5.273, 1.079, 9.536], [1.066, 5.53, 12.379], [1.302, 1.788, 10.278], [5.3, 5.04, 10.494], [9.384, 10.019, 6.343], [2.674, 8.983, 5.896], [4.204, 9.258, 6.474], [2.622, 1.268, 6.366], [8.585, 3.684, 6.38], [8.774, 4.814, 7.56], [2.877, 6.382, 7.285], [2.31, 0.791, 9.49], [6.706, 0.15, 6.147], [2.934, 7.616, 5.014], [1.292, 8.655, 6.728], [0.932, 10.439, 12.21], [8.154, 0.487, 6.874], [1.854, 2.555, 5.788], [8.326, 8.898, 10.581], [3.204, 4.43, 9.042], [5.821, 9.5, 12.889], [5.667, 5.049, 13.061], [9.471, 7.399, 6.946], [3.657, 6.78, 15.218], [7.084, 4.106, 5.789], [7.181, 6.65, 11.555], [0.303, 1.196, 11.395], [5.426, 2.659, 9.298], [4.718, 7.256, 11.819], [10.009, 3.853, 5.533], [5.543, 4.683, 7.936], [3.395, 9.529, 12.206], [9.698, 6.666, 11.034], [8.284, 7.259, 10.574], [9.357, 8.606, 13.74], [1.95, 9.376, 11.503], [2.164, 1.002, 7.926], [5.723, 5.947, 11.759], [2.068, 5.464, 8.349], [0.057, 2.384, 12.542], [3.77, 1.016, 10.098], [6.779, 7.918, 17.005], [8.352, 6.4, 7.578], [6.032, 5.204, 6.462], [10.206, 9.215, 8.72], [9.34, 3.246, 23.341], [1.835, 10.106, 22.722], [10.244, 1.652, 21.628], [7.038, 9.912, 16.096], [7.583, 1.11, 20.992], [9.781, 10.407, 19.508], [3.277, 8.506, 23.171], [7.912, 6.299, 14.69], [5.118, 3.795, 20.102], [8.487, 1.4, 19.163], [9.919, 8.59, 24.986], [5.84, 3.515, 22.076], [1.865, 1.511, 24.647], [3.046, 1.47, 22.984], [1.324, 6.803, 20.821], [4.898, 5.573, 21.963], [5.888, 6.152, 17.53], [4.094, 3.288, 23.137], [8.652, 1.327, 23.136], [0.654, 10.402, 21.012], [3.898, 1.571, 18.305], [6.776, 4.662, 23.882], [6.085, 0.153, 22.019], [10.158, 7.686, 17.984], [9.731, 6.94, 23.1], [7.178, 7.653, 24.912], [5.902, 6.526, 23.961], [4.327, 4.919, 18.014], [9.846, 10.081, 22.846], [1.47, 3.462, 22.848], [1.946, 8.558, 24.801], [6.723, 2.071, 23.109], [2.11, 9.889, 19.746], [0.592, 6.832, 24.561], [1.689, 6.722, 22.862], [2.187, 1.608, 21.036], [3.953, 5.494, 19.952], [2.094, 6.386, 19.002], [1.858, 4.937, 24.87], [3.692, 0.489, 19.9], [10.364, 4.913, 18.138], [1.716, 10.311, 15.552], [8.548, 4.907, 19.639], [8.442, 0.228, 13.543], [8.685, 5.15, 23.102], [9.18, 1.64, 17.242], [0.684, 3.28, 20.907], [5.6, 3.117, 16.149], [9.049, 8.497, 19.433], [2.989, 5.083, 23.162], [0.477, 3.294, 24.542], [0.062, 8.331, 20.794], [8.348, 8.449, 23.507], [9.861, 1.329, 24.829], [1.036, 6.549, 17.174], [7.626, 4.401, 21.333], [10.238, 5.204, 21.021], [7.345, 10.243, 23.505], [5.199, 3.01, 18.161], [9.882, 5.12, 24.882], [2.711, 7.318, 16.373], [5.362, 8.298, 22.724], [7.356, 6.798, 22.489], [3.137, 7.657, 21.259], [3.907, 6.673, 24.222], [4.273, 10.43, 23.409], [7.89, 6.848, 19.733], [2.392, 4.865, 21.111], [6.19, 7.742, 20.944], [7.701, 8.987, 21.19], [4.718, 1.557, 21.401], [0.653, 10.179, 24.435], [7.669, 9.559, 18.205], [5.236, 6.95, 19.286], [0.951, 4.154, 18.01], [7.172, 4.763, 18.074], [1.095, 2.915, 13.208], [9.388, 3.07, 19.718], [4.057, 8.037, 14.259], [8.192, 4.018, 14.407], [2.261, 2.593, 13.014], [3.642, 1.047, 15.19], [5.185, 9.638, 20.416], [5.854, 1.726, 13.313], [4.986, 6.008, 15.683], [8.051, 5.169, 14.535], [0.736, 3.79, 14.115], [4.507, 3.623, 14.317], [1.35, 3.357, 18.904], [2.676, 0.426, 15.387], [0.423, 6.216, 15.125], [1.635, 4.422, 16.974], [7.595, 1.765, 15.933], [8.898, 9.652, 13.654], [7.155, 9.148, 17.086]]}, "structure_after_r2SCAN": {"cell_angstrom": [10.5, 10.5, 30.0], "elements": "O O Si Si Si O O O Si O O Si O O Si O Si O Si Si O O O O O Si O Si O O O O Si O Si Si O O Si O O O O Si O O O O O O Si O O Si O O O O O O Si O Si O Si Si O O O Si Si O O O O O O O Hf O O Hf O Hf O Hf Hf O Hf O Hf Hf O O Hf O O O Hf O O O O O O Hf O O Hf O O Hf O O Hf O Hf O Hf O Hf Hf Hf O Hf O Hf O O O Hf O O O O O O O O O Hf O O Hf O O C O C O O O O O O O O C O La O C O O La C C", "tags": "11100011100110011011101000011110000000100010011110101111001111101011100022111121112122111221121122212221122111211111211112212211121212112211111211111111111111111111111", "positions_angstrom": [[6.217, 0.547, 10.819], [9.427, 0.614, 10.614], [0.733, 6.426, 11.081], [5.177, 0.056, 6.753], [10.236, 8.836, 7.139], [8.065, 0.122, 8.452], [2.767, 5.512, 14.11], [2.048, 9.643, 9.884], [6.093, 0.317, 12.414], [1.141, 4.42, 7.532], [4.697, 5.555, 5.572], [1.164, 5.26, 13.874], [6.578, 1.419, 18.059], [2.021, 5.082, 5.168], [1.091, 3.98, 5.966], [1.443, 7.749, 11.624], [4.457, 8.34, 12.825], [6.965, 6.523, 6.716], [8.993, 9.935, 9.581], [4.798, 4.15, 9.226], [1.278, 6.146, 9.566], [5.476, 10.496, 8.316], [7.946, 6.795, 9.055], [4.266, 1.364, 6.354], [8.49, 2.088, 6.723], [3.159, 6.142, 5.698], [2.283, 10.496, 5.382], [5.268, 1.036, 9.582], [0.98, 5.335, 12.233], [1.243, 1.643, 10.229], [5.33, 4.978, 10.47], [9.384, 10.019, 6.343], [2.674, 8.983, 5.896], [4.204, 9.258, 6.474], [2.622, 1.268, 6.366], [8.585, 3.684, 6.38], [8.774, 4.814, 7.56], [2.877, 6.382, 7.285], [2.316, 0.695, 9.485], [6.706, 0.15, 6.147], [2.934, 7.616, 5.014], [1.292, 8.655, 6.728], [0.897, 10.27, 12.13], [8.154, 0.487, 6.874], [1.854, 2.555, 5.788], [8.27, 8.849, 10.547], [3.204, 4.439, 9.033], [5.794, 9.285, 12.784], [5.757, 4.829, 13.014], [9.471, 7.399, 6.946], [3.558, 6.6, 15.152], [7.084, 4.106, 5.789], [7.14, 6.61, 11.549], [0.276, 1.057, 11.372], [5.385, 2.613, 9.272], [4.651, 7.05, 11.887], [10.009, 3.853, 5.533], [5.543, 4.683, 7.936], [3.374, 9.366, 12.183], [9.661, 6.653, 10.997], [8.232, 7.211, 10.569], [8.896, 8.406, 13.573], [1.959, 9.233, 11.457], [2.164, 1.002, 7.926], [5.729, 5.813, 11.794], [2.068, 5.464, 8.349], [0.022, 2.206, 12.528], [3.757, 0.959, 10.113], [6.419, 7.651, 16.776], [8.352, 6.4, 7.578], [6.032, 5.204, 6.462], [10.206, 9.215, 8.72], [9.109, 2.794, 23.112], [1.603, 9.655, 22.494], [10.015, 1.205, 21.369], [6.944, 9.572, 15.802], [7.364, 0.641, 20.787], [9.576, 9.956, 19.273], [3.046, 8.055, 22.942], [7.856, 5.998, 14.989], [4.871, 3.35, 19.905], [8.298, 0.967, 18.994], [9.688, 8.139, 24.757], [5.616, 3.075, 21.874], [1.634, 1.06, 24.418], [2.815, 1.019, 22.756], [1.076, 6.364, 20.62], [4.67, 5.14, 21.736], [5.801, 5.788, 17.443], [3.863, 2.837, 22.908], [8.42, 0.876, 22.908], [0.437, 9.956, 20.783], [3.728, 1.136, 18.074], [6.544, 4.211, 23.653], [5.828, -0.288, 21.83], [9.918, 7.282, 17.759], [9.5, 6.489, 22.871], [6.946, 7.202, 24.683], [5.671, 6.075, 23.732], [4.196, 4.537, 17.807], [9.614, 9.63, 22.617], [1.239, 3.011, 22.619], [1.715, 8.107, 24.572], [6.483, 1.613, 22.886], [1.901, 9.449, 19.516], [0.36, 6.381, 24.332], [1.457, 6.27, 22.633], [1.96, 1.178, 20.786], [3.719, 5.069, 19.743], [1.883, 5.969, 18.8], [1.626, 4.486, 24.641], [3.481, 0.044, 19.664], [10.138, 4.54, 17.908], [1.291, 10.2, 15.907], [8.35, 4.482, 19.429], [8.048, 0.023, 13.094], [8.454, 4.698, 22.873], [9.038, 1.244, 17.086], [0.48, 2.834, 20.673], [5.428, 2.774, 15.979], [8.798, 8.083, 19.219], [2.757, 4.631, 22.933], [0.246, 2.843, 24.313], [-0.184, 7.885, 20.565], [8.116, 7.998, 23.278], [9.63, 0.878, 24.6], [0.87, 6.224, 17.033], [7.397, 3.962, 21.086], [10.012, 4.788, 20.787], [7.113, 9.792, 23.276], [5.014, 2.607, 17.993], [9.65, 4.669, 24.653], [2.542, 7.069, 16.266], [5.13, 7.846, 22.495], [7.123, 6.348, 22.249], [2.907, 7.203, 21.036], [3.676, 6.222, 23.994], [4.042, 9.979, 23.18], [7.577, 6.414, 19.321], [2.154, 4.424, 20.88], [5.944, 7.311, 20.73], [7.504, 8.503, 20.927], [4.472, 1.105, 21.178], [0.422, 9.728, 24.206], [7.489, 9.207, 17.937], [4.982, 6.54, 19.108], [0.728, 3.791, 17.772], [6.986, 4.261, 17.856], [1.114, 2.762, 13.084], [9.188, 2.662, 19.49], [4.009, 7.917, 14.287], [8.319, 3.78, 14.534], [2.25, 2.473, 12.745], [2.939, 1.159, 15.143], [4.969, 9.196, 20.196], [5.748, 1.508, 13.328], [4.838, 5.734, 15.579], [8.092, 4.899, 14.756], [0.826, 3.614, 14.02], [4.411, 3.447, 14.237], [1.144, 2.983, 18.648], [2.115, 0.435, 15.553], [0.286, 6.016, 14.927], [1.416, 4.092, 16.736], [7.454, 1.474, 15.82], [8.444, 9.427, 13.354], [6.948, 8.819, 16.822]]}, "run_times": ["melt and quench of 2 cells with the learned potential PET-MAD, 64 runs (167 atoms): 2,798 to 6,594 s each on 4 vCPUs (AMD EPYC, Intel Xeon).", "r²SCAN relaxation, 121 runs (167 atoms): 194 to 1,022 s each on 16 vCPUs (AMD EPYC, Intel Xeon).", "HSE06 single point, 4 runs (167 atoms): 457 to 934 s each on 16 vCPUs (AMD EPYC, Intel Xeon)."]}